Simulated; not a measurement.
{"formula": "Zn2SiO4", "space_group": "Pnma", "property": "vacancy", "of": {"defect": "O vacancy", "site": ["O", "8d", 0.1629, 0.5497, 0.795], "charge": 0}, "method": {"name": "r²SCAN supercell, relaxed in a fixed cell", "program": "dft", "known_error": "In 25 pure metals the vacancy's energy was 0.3 eV from the measured one on average and up to 1.1 eV off, and O's in twelve oxides 0.8 eV and up to 1.9; no alloy or metallic compound was checked, and of magnetic compounds only two oxides, whose O vacancies were 0.3 and 0.9 eV too high."}, "notes": ["It is in a supercell of 112 atoms that repeats every 12.1 Å.", "In the compound the chemical potential of O is at most its element's, and wherever it is lower, the vacancy costs less by as much.", "Only the neutral defect was calculated, though in a crystal with a gap a charged one may cost less.", "An element's sites are numbered in the order in which the structure lists them.", "The remaining notes are on the crystal's structure and ground state.", "The measured crystal that matches it was made under high pressure, and may be only metastable at normal pressure.", "A real form can lie above another if it is made at high pressure or temperature. DFT can also misrank two forms, as r²SCAN puts rutile above anatase, and hcp Co above bcc.", "The gap in r²SCAN is typically 20 to 30% too narrow, by our tests."], "caution": "The crystal's structure or ground state is in some doubt; see the notes after the results.", "structure": {"cell": {"a": 10.279, "b": 6.657, "c": 5.064}, "sites": [["Zn", "8d", 0.156, 0.0004, 0.1755], ["Si", "4c", 0.4079, 0.25, 0.1767], ["O", "4c", 0.0606, 0.25, 0.2383], ["O", "4c", 0.3878, 0.25, 0.8567], ["O", "8d", 0.1629, 0.5497, 0.795]], "relaxed_in": "r²SCAN", "starting_structure": "a measured one from the Crystallography Open Database"}, "values": {"formation_energy_with_its_atom_put_in_its_element_eV": 5.17, "the_same_with_no_atom_moved_eV": 5.7, "element_as": "O₂ molecules", "change_of_net_moment_muB": 0.0}, "ground_state": {"method": "r²SCAN", "program": "dft", "energy_above_hull_meV_per_atom": 14, "magnetic_order": "none"}, "notes_on_the_results": {"notes": ["Of the sites that DFT relaxed, the cheapest is O3.", "Relaxing moves the nearest atoms: 1 Si by 0.16 Å inwards; 1 Zn by 0.30 Å inwards. The distances that shorten by 0.4 Å or more, to under 3.6 Å, are 1 Zn–Zn from 3.19 to 2.69 Å and 1 Si–Zn from 3.10 to 2.64 Å.", "The crystal's gap in r²SCAN is 3.37 eV, and the vacancy leaves 2.0 electrons in it, about 0.5 eV above the valence band.", "A learned potential (PET-OMat) gave DFT its first guesses, and found no other low minimum by pushing the atoms around this vacancy. From the undistorted crystal, DFT reached the same energy. Also relaxed: O1 from its first guess, 0.12 eV higher (its largest move is Zn's 0.29 Å, its shortest new contact is Si–Zn at 2.72 Å and its highest filled level lies about 0.4 eV above the valence band); O2, 0.12 eV higher (its largest move is Zn's 0.29 Å, its shortest new contact is Zn–Zn at 2.88 Å and its highest filled level lies about 0.4 eV above the valence band); O1 from a pushed guess, 0.40 eV higher (its largest move is O's 1.07 Å, its shortest new contact is O–Zn at 2.04 Å and its highest filled level lies about 1.0 eV above the valence band).", "The remaining notes are on the crystal's structure and ground state.", "The crystal lies 14 meV per atom above another structure of this formula, a measured one (COD 9007627) in space group R-3."]}, "run_times": {"this_property": ["The learned potential PET-OMat, relaxations of a supercell with a vacancy (111 atoms, 3 defect positions): 1.7 min on 16 vCPUs (Intel Xeon).", "r²SCAN relaxation in a fixed cell, 6 runs (4 k-points): from 32 s (111 atoms, 5 steps) to 48 s (111 atoms, 8 steps) on 16 vCPUs (AMD EPYC), summing to 3.7 min.", "r²SCAN single point, 16 runs (111 atoms): from 20 s (4 k-points) to 64 s (16 k-points) on 16 vCPUs (AMD EPYC), summing to 11 min.", "r²SCAN single point, 2 runs (28 atoms): 10 s (16 k-points) and 17 s (64 k-points) on 4 vCPUs (AMD EPYC).", "Together these used 4.5 vCPU-hours.", "Its runs, timed or not, include those on the perfect crystal, but not any shared ones behind its element's energy."]}}